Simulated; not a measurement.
{"material": "Pm-3m NdZn(111) on Cmce Ga(100)", "family": "joints between two conductors", "design": {"substrate": "Ga", "film": "NdZn", "fit": 1}, "method": "One abrupt interface between two stoichiometric slabs in vacuum, at 0 K, with the film strained to the substrate. Indices are on the axes of each space group's standard setting. Each crystal was relaxed beforehand in r²SCAN+rVV10 in VASP. The learned potential PET-MAD ranked its faces and endings, and with D3 chose the arrangement, and but for magnetic metals and some other magnets set the film's thinning and inner displacements and each slab's far face, which DFT holds as they are. r²SCAN+rVV10 in our DFT code (PAW, 480 eV, dipole correction) relaxed up to 6 Å on each side of the interface, and the same atoms of each slab alone, for up to three pairs of endings. The values are those of the pair with the highest work of separation less the cost of its two cuts, which is the potential's less what the bare slabs gain in DFT.", "check_against_measurements": {"summary": "The works were compared with published values for 30 pairs. The 6 pairs of solid elements, whose values rest on estimated surface energies, were 0.27 J/m² off (root mean square), but the 24 of a metal on a carbide, nitride or boride, mostly measured as liquid drops and then raised by 28% (the median by which the solid metals' calculated surface energies exceed their liquids' measured surface tensions), were 1.3 J/m² too high on average, and their differences hardly beat predicting none (1.15 against 1.26 J/m²). The work functions of 41 faces, nearly all of elements, were 0.31 eV off, and 0.11 eV too low on average. Works between other compounds, and the distance, are unchecked. About a fifth of the library was added after this comparison: most of its magnets, ordered alloys and semimetals, every crystal of over 24 atoms, and those with Pr, Nd or a noble gas.", "properties": {"work of separation": {"bar": "missed, with an error in a change of 1.18 J/m², against a bar of 0.45 and 1.44 for predicting no change", "least_change_taken_as_resolved": "1.45 J/m²"}, "contact potential": {"bar": "missed, with an error in a change of 0.41 eV, against a bar of 0.30 and 0.82 for predicting no change", "least_change_taken_as_resolved": "0.45 eV"}}}, "warnings": ["The 4f electrons of Nd are held in the core, as for a trivalent atom, by pslibrary's PAW files with an added f projector that was set by agreement with VASP.", "Nothing tests how far the two crystals would react in time, or whether this interface could be grown. Other faces, endings or oxygen contents can give very different values."], "caution": "Some of these results are doubtful; see the notes after them.", "substrate": {"formula": "Ga", "space_group": "Cmce", "lattice_lengths_A": [4.465, 7.564, 4.483], "face": "(100)", "cells_in_the_ending": 1, "outer_planes_before_relaxing": "Ga₄, Ga₄ at 2.2 Å", "bare_work_function_eV": 4.47}, "film": {"formula": "NdZn", "space_group": "Pm-3m", "lattice_lengths_A": [3.652, 3.652, 3.652], "face": "(111)", "cells_in_the_ending": 1, "outer_planes_before_relaxing": "Zn, Nd at 1.1 Å, Zn at 2.1 Å", "on_the_relaxed_bare_face": "each element's outermost atom lies at a depth of 0.0 Å for Zn and 0.7 Å for Nd", "note": "The lattice lengths are the unstrained crystal's, and the bare levels the strained film's.", "bare_work_function_eV": 3.46}, "fit": "3 cells of NdZn(111) on 2 of Ga(100), with [11-2] along [01-1], in 67.8 Å² and 84 atoms; the film is strained by +0.2% and −2.4% in the plane and +1.1% along its normal", "values": {"work_of_separation_J_per_m2": 2.22, "shortest_distance_across_A": 2.53, "contact_potential_eV": -1.01}, "standard_errors": {"work_of_separation_J_per_m2": 0.03, "contact_potential_eV": 0.51, "shortest_distance_across_A": 0.03}, "definitions": {"work_of_separation_J_per_m2": "The energy to part the interface into two relaxed slabs, with the film still strained.", "shortest_distance_across_A": "The shortest distance between an atom of the substrate and one of the film.", "contact_potential_eV": "The film's work function less the substrate's, on the bare faces that join.", "standard_errors": "Rough allowances for tied endings, a field in a slab, charge in r²SCAN's bands or a semimetal's gap on the k-mesh. They aren't statistical, and leave out the method's own error."}, "search": ["the learned potential PET-MAD, with D3's dispersion, relaxed 32 placings of 2 pairs of endings, and has a work of separation of 2.21 J/m² for this one", "Ga ends, before relaxing and in one cell of its face, in Ga₄, Ga₄ at 2.2 Å", "NdZn ends, before relaxing and in one cell of its face, in Zn, Nd at 1.1 Å, Zn at 2.1 Å", "the potential has no spin, and was given La in place of Nd"], "other_endings": ["in the same DFT with NdZn ending in Nd, Zn at 1.1 Å, Nd at 2.1 Å, which ranks 0.08 J/m² behind: contact potential −2.03 eV and work of separation 2.15 J/m², with a bare work function of 2.44 eV for NdZn and Zn–Ga nearest across (its joined cell's furthest atom, of Ga, moved 2.08 Å; less sure, for a rearranged joined cell and the start of a reaction or of mixing)", "another pair of endings ties with the first, in this ranking or in the potential's alone, so its values could have come first"], "bonding": "shortest distance across 2.53 Å (Zn–Ga, the film's atom first); contacts within 1.17 times their covalent radii and 0.7 Å of both atoms' shortest: Zn–Ga 8.8 per nm² at 2.53–2.70 Å, Nd–Ga 19.2 per nm² at 3.03–3.55 Å", "structure": {"cell_A": [[4.483, 7.564, 0.0], [-4.483, 7.564, 0.0], [0.0, 0.0, 38.4]], "symbols": "Ga Ga Ga Ga Ga Ga Ga Ga Ga Ga Ga Ga Ga Ga Ga Ga Ga Ga Ga Ga Ga Ga Ga Ga Ga Ga Ga Ga Ga Ga Ga Ga Ga Ga Ga Ga Ga Ga Ga Ga Ga Ga Ga Ga Ga Ga Ga Ga Nd Zn Nd Zn Nd Zn Nd Zn Nd Zn Nd Zn Nd Zn Nd Zn Nd Zn Nd Zn Nd Zn Nd Zn Nd Zn Nd Zn Nd Zn Nd Zn Nd Zn Nd Zn", "substrate_atoms": 48, "positions_from_the_learned_potential_A": [[-2.46, 8.81, 6.8], [2.46, 6.3, 6.8], [-0.22, 10.09, 6.79], [0.22, 5.03, 6.8], [1.79, 4.94, 9.05], [-1.79, 10.19, 9.04], [-0.44, 13.97, 9.04], [0.45, 1.16, 9.05], [-2.62, 8.74, 11.26], [2.62, 6.38, 11.26], [-0.38, 10.17, 11.26], [0.38, 4.96, 11.26], [1.91, 4.97, 13.45], [-1.92, 10.16, 13.48], [-0.3, 13.91, 13.46], [0.32, 1.17, 13.43], [-2.66, 8.73, 15.63], [2.72, 6.37, 15.63], [-0.49, 10.18, 15.74], [0.42, 4.94, 15.65], [1.95, 5.09, 17.84], [-1.71, 10.32, 18.22], [-0.2, 14.08, 17.77], [0.55, 1.46, 17.85], [2.02, 8.81, 6.8], [-2.02, 6.3, 6.8], [-0.22, 2.52, 6.79], [0.22, 12.6, 6.8], [-2.69, 4.94, 9.05], [2.69, 10.19, 9.04], [-0.44, 6.41, 9.04], [0.45, 8.72, 9.05], [1.86, 8.74, 11.26], [-1.86, 6.38, 11.26], [-0.38, 2.6, 11.26], [0.38, 12.53, 11.26], [-2.56, 4.96, 13.49], [2.56, 10.15, 13.44], [-0.33, 6.38, 13.46], [0.3, 8.76, 13.47], [1.79, 8.67, 15.61], [-1.85, 6.38, 15.66], [-0.42, 2.61, 15.62], [0.51, 12.45, 15.77], [-2.8, 4.84, 18.39], [2.53, 9.95, 17.76], [-0.56, 6.04, 17.86], [0.22, 8.52, 17.75], [-2.68, 5.57, 31.61], [-1.17, 3.05, 30.59], [0.34, 10.62, 29.47], [-2.62, 5.58, 28.48], [-1.12, 3.05, 27.27], [0.39, 10.62, 26.17], [-2.6, 5.57, 25.11], [-0.96, 3.29, 23.63], [0.52, 10.43, 22.97], [-2.44, 5.52, 22.07], [-0.51, 3.69, 20.14], [0.88, 9.93, 19.83], [1.8, 8.09, 31.61], [-1.17, 13.13, 30.59], [0.34, 5.57, 29.47], [1.86, 8.1, 28.48], [-1.12, 13.14, 27.27], [0.39, 5.57, 26.17], [1.89, 8.09, 25.11], [-1.0, 12.94, 23.89], [0.59, 5.83, 22.91], [1.86, 8.22, 21.5], [-0.78, 12.56, 20.46], [1.1, 6.61, 19.75], [1.8, 3.05, 31.61], [-1.17, 8.09, 30.59], [-4.14, 8.09, 29.47], [-2.62, 10.62, 28.48], [-1.12, 8.1, 27.27], [-4.09, 8.09, 26.17], [-2.6, 10.62, 25.11], [-1.4, 8.1, 23.58], [0.08, 0.48, 22.9], [-2.58, 10.47, 22.09], [-1.82, 7.92, 20.15], [3.64, 8.1, 19.75]], "relaxed_positions_A": [[-2.46, 8.81, 6.8], [2.46, 6.3, 6.8], [-0.22, 10.09, 6.79], [0.22, 5.03, 6.8], [1.79, 4.94, 9.05], [-1.79, 10.19, 9.04], [-0.44, 13.97, 9.04], [0.45, 1.16, 9.05], [-2.62, 8.74, 11.26], [2.62, 6.38, 11.26], [-0.38, 10.17, 11.26], [0.38, 4.96, 11.26], [1.88, 4.96, 13.45], [-1.89, 10.17, 13.48], [-0.35, 13.93, 13.46], [0.33, 1.17, 13.44], [-2.66, 8.73, 15.64], [2.68, 6.37, 15.65], [-0.48, 10.21, 15.77], [0.41, 4.91, 15.7], [1.99, 5.11, 17.9], [-1.77, 10.27, 18.28], [-0.11, 13.98, 17.84], [0.52, 1.35, 17.88], [2.02, 8.81, 6.8], [-2.02, 6.3, 6.8], [-0.22, 2.52, 6.79], [0.22, 12.6, 6.8], [-2.69, 4.94, 9.05], [2.69, 10.19, 9.04], [-0.44, 6.41, 9.04], [0.45, 8.72, 9.05], [1.86, 8.74, 11.26], [-1.86, 6.38, 11.26], [-0.38, 2.6, 11.26], [0.38, 12.53, 11.26], [-2.6, 4.96, 13.5], [2.58, 10.17, 13.44], [-0.37, 6.39, 13.46], [0.34, 8.75, 13.49], [1.78, 8.69, 15.69], [-1.84, 6.4, 15.7], [-0.44, 2.59, 15.67], [0.47, 12.51, 15.74], [-2.76, 4.85, 18.82], [2.52, 9.95, 17.88], [-0.55, 6.02, 17.9], [0.18, 8.56, 17.8], [-2.68, 5.58, 31.42], [-1.17, 3.06, 30.4], [0.34, 10.63, 29.28], [-2.62, 5.59, 28.28], [-1.12, 3.06, 27.08], [0.39, 10.63, 25.98], [-2.6, 5.58, 24.92], [-0.98, 3.19, 23.66], [0.52, 10.47, 22.92], [-2.41, 5.4, 21.87], [-0.24, 3.6, 20.05], [0.88, 9.91, 19.92], [1.8, 8.1, 31.42], [-1.17, 13.14, 30.4], [0.34, 5.58, 29.28], [1.86, 8.11, 28.28], [-1.12, 13.15, 27.08], [0.39, 5.58, 25.98], [1.89, 8.1, 24.92], [-1.02, 13.01, 23.92], [0.56, 5.68, 22.81], [1.86, 8.17, 21.6], [-0.81, 12.59, 20.57], [1.09, 6.57, 19.84], [1.8, 3.06, 31.42], [-1.17, 8.1, 30.4], [-4.14, 8.1, 29.28], [-2.62, 10.63, 28.28], [-1.12, 8.11, 27.08], [-4.09, 8.1, 25.98], [-2.6, 10.63, 24.92], [-1.3, 8.1, 23.63], [0.21, 0.46, 22.74], [-2.47, 10.38, 21.99], [-1.77, 7.88, 20.17], [3.6, 8.08, 19.81]], "largest_force_eV_per_A": 0.075}, "notes_on_the_results": {"warnings": ["The joined cell has rearranged, moving an atom of Zn in NdZn by 1.3 Å, and another search could end elsewhere."]}, "run_times": ["structure search with the learned potential PET-MAD and D3 (84 atoms): 150 s on 16 vCPUs (Intel Xeon).", "r²SCAN+rVV10 relaxation of a slab in our DFT code, 5 runs (36 to 84 atoms): 26 to 191 s each on 16 vCPUs (AMD EPYC, Intel Xeon).", "r²SCAN+rVV10 single point of a slab in our DFT code, 5 runs (36 to 84 atoms): 15 to 376 s each on 16 vCPUs (AMD EPYC, Intel Xeon)."]}